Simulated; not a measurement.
{"formula": "Na2H4Te2O7", "space_group": "P-1", "property": "infrared spectrum", "method": {"name": "r²SCAN, from the harmonic vibrations at Γ and the Born charges", "program": "dft", "known_error": "In our tests of r²SCAN on 200 measured infrared and Raman lines of 41 crystals, half of the frequencies were within 1.6% and nine in ten within 7%, soft ones worst, but no intensity was compared with a measurement."}, "notes": ["By symmetry, the optical modes are 45Ag, seen in Raman spectra alone; and 42Au, seen in infrared spectra alone.", "Only a few kinds of bond are examined in naming a mode's motion, so it may also stretch others.", "The lines are at their harmonic, transverse frequencies. Stability away from Γ wasn't calculated. Intensities are areas, averaged over directions and for a mole of the formula as it's written. A relative one has the largest as 100, and is null where symmetry forbids the line. Only the main shares of the kinetic energy are given.", "Harmonic stretches of bonds to H lie several per cent above the real ones.", "The values leave out spin–orbit coupling.", "The remaining notes are on the crystal's structure and ground state.", "The gap in r²SCAN is typically 20 to 30% too narrow, by our tests."], "structure": {"cell": {"a": 5.6, "b": 6.142, "c": 11.624, "alpha": 93.19, "beta": 92.28, "gamma": 102.51}, "sites": [["Na", "2i", 0.1022, 0.2777, 0.0498], ["Na", "2i", 0.395, 0.7184, 0.4332], ["H", "2i", 0.0896, 0.3932, 0.8089], ["H", "2i", 0.226, 0.4679, 0.6392], ["H", "2i", 0.3025, 0.5856, 0.8629], ["H", "2i", 0.4483, 0.6578, 0.687], ["Te", "2i", 0.0455, 0.9884, 0.637], ["Te", "2i", 0.4552, 0.9343, 0.1375], ["O", "2i", 0.0338, 0.7405, 0.3232], ["O", "2i", 0.1497, 0.484, 0.8814], ["O", "2i", 0.2293, 0.0513, 0.5025], ["O", "2i", 0.2656, 0.9977, 0.9489], ["O", "2i", 0.3686, 0.5762, 0.6153], ["O", "2i", 0.3804, 0.1053, 0.7181], ["O", "2i", 0.4176, 0.2218, 0.1773]], "relaxed_in": "r²SCAN", "starting_structure": "a measured one from the Crystallography Open Database"}, "values": {"infrared_active_lines": 42, "strongest_line_cm-1": 3387, "its_intensity_km_per_mol": 3623, "total_intensity_km_per_mol": 12747, "highest_polar_longitudinal_frequency_cm-1": 3445, "lines": [{"frequency_cm-1": 57, "symmetry": "Au", "relative_intensity": 0, "raman_active": false, "kinetic_energy": "Te 63%, O 24%", "motion": "bends Te₄O₁₀ groups"}, {"frequency_cm-1": 63, "symmetry": "Ag", "relative_intensity": null, "raman_active": true, "kinetic_energy": "Te 70%, O 27%", "motion": "turns Te₄O₁₀ groups"}, {"frequency_cm-1": 66, "symmetry": "Au", "relative_intensity": 0, "raman_active": false, "kinetic_energy": "Te 46%, O 39%", "motion": "bends Te₄O₁₀ groups"}, {"frequency_cm-1": 72, "symmetry": "Ag", "relative_intensity": null, "raman_active": true, "kinetic_energy": "Te 71%, O 24%"}, {"frequency_cm-1": 87, "symmetry": "Au", "relative_intensity": 1, "raman_active": false, "kinetic_energy": "O 43%, Te 34%, Na 22%", "motion": "bends Te₄O₁₀ groups"}, {"frequency_cm-1": 97, "symmetry": "Ag", "relative_intensity": null, "raman_active": true, "kinetic_energy": "Te 56%, O 38%", "motion": "turns Te₄O₁₀ groups"}, {"frequency_cm-1": 102, "symmetry": "Ag", "relative_intensity": null, "raman_active": true, "kinetic_energy": "O 68%, Te 19%"}, {"frequency_cm-1": 104, "symmetry": "Ag", "relative_intensity": null, "raman_active": true, "kinetic_energy": "Te 53%, O 39%", "motion": "bends Te₄O₁₀ groups"}, {"frequency_cm-1": 106, "symmetry": "Au", "relative_intensity": 0, "raman_active": false, "kinetic_energy": "O 64%, Te 18%", "motion": "shifts H₂O groups"}, {"frequency_cm-1": 111, "symmetry": "Au", "relative_intensity": 0, "raman_active": false, "kinetic_energy": "O 47%, Te 37%"}, {"frequency_cm-1": 122, "symmetry": "Ag", "relative_intensity": null, "raman_active": true, "kinetic_energy": "O 57%, Na 20%, Te 19%"}, {"frequency_cm-1": 123, "symmetry": "Au", "relative_intensity": 3, "raman_active": false, "kinetic_energy": "O 64%, Te 27%", "motion": "bends Te₄O₁₀ groups"}, {"frequency_cm-1": 129, "symmetry": "Ag", "relative_intensity": null, "raman_active": true, "kinetic_energy": "Te 56%, O 25%, Na 18%"}, {"frequency_cm-1": 137, "symmetry": "Au", "relative_intensity": 3, "raman_active": false, "kinetic_energy": "O 58%, Na 30%"}, {"frequency_cm-1": 142, "symmetry": "Au", "relative_intensity": 0, "raman_active": false, "kinetic_energy": "Na 65%, O 29%"}, {"frequency_cm-1": 153, "symmetry": "Ag", "relative_intensity": null, "raman_active": true, "kinetic_energy": "Na 57%, O 26%, Te 16%"}, {"frequency_cm-1": 156, "symmetry": "Au", "relative_intensity": 2, "raman_active": false, "kinetic_energy": "O 50%, Na 40%"}, {"frequency_cm-1": 159, "symmetry": "Ag", "relative_intensity": null, "raman_active": true, "kinetic_energy": "O 47%, Na 42%"}, {"frequency_cm-1": 170, "symmetry": "Ag", "relative_intensity": null, "raman_active": true, "kinetic_energy": "O 53%, Na 42%"}, {"frequency_cm-1": 172, "symmetry": "Ag", "relative_intensity": null, "raman_active": true, "kinetic_energy": "Na 46%, O 44%"}, {"frequency_cm-1": 173, "symmetry": "Au", "relative_intensity": 2, "raman_active": false, "kinetic_energy": "O 49%, Na 39%"}, {"frequency_cm-1": 183, "symmetry": "Au", "relative_intensity": 0, "raman_active": false, "kinetic_energy": "O 46%, Na 40%"}, {"frequency_cm-1": 183, "symmetry": "Ag", "relative_intensity": null, "raman_active": true, "kinetic_energy": "O 72%, Na 18%"}, {"frequency_cm-1": 186, "symmetry": "Ag", "relative_intensity": null, "raman_active": true, "kinetic_energy": "Na 59%, O 35%"}, {"frequency_cm-1": 193, "symmetry": "Au", "relative_intensity": 3, "raman_active": false, "kinetic_energy": "O 63%, Na 27%"}, {"frequency_cm-1": 197, "symmetry": "Ag", "relative_intensity": null, "raman_active": true, "kinetic_energy": "O 66%, Na 20%"}, {"frequency_cm-1": 200, "symmetry": "Au", "relative_intensity": 4, "raman_active": false, "kinetic_energy": "O 68%, Na 23%"}, {"frequency_cm-1": 202, "symmetry": "Ag", "relative_intensity": null, "raman_active": true, "kinetic_energy": "O 62%, Na 27%"}, {"frequency_cm-1": 214, "symmetry": "Ag", "relative_intensity": null, "raman_active": true, "kinetic_energy": "Na 79%"}, {"frequency_cm-1": 214, "symmetry": "Au", "relative_intensity": 4, "raman_active": false, "kinetic_energy": "O 53%, Na 34%"}, {"frequency_cm-1": 220, "symmetry": "Ag", "relative_intensity": null, "raman_active": true, "kinetic_energy": "O 39%, Na 35%, Te 25%"}, {"frequency_cm-1": 223, "symmetry": "Ag", "relative_intensity": null, "raman_active": true, "kinetic_energy": "O 72%, Na 17%", "motion": "bends Te₄O₁₀ groups"}, {"frequency_cm-1": 226, "symmetry": "Au", "relative_intensity": 0, "raman_active": false, "kinetic_energy": "Na 50%, O 41%"}, {"frequency_cm-1": 233, "symmetry": "Ag", "relative_intensity": null, "raman_active": true, "kinetic_energy": "O 67%, Te 16%"}, {"frequency_cm-1": 242, "symmetry": "Au", "relative_intensity": 5, "raman_active": false, "kinetic_energy": "Na 50%, O 47%"}, {"frequency_cm-1": 266, "symmetry": "Au", "relative_intensity": 18, "raman_active": false, "kinetic_energy": "O 66%, Te 25%", "motion": "bends Te₄O₁₀ groups"}, {"frequency_cm-1": 268, "symmetry": "Ag", "relative_intensity": null, "raman_active": true, "kinetic_energy": "O 47%, Na 27%, Te 22%"}, {"frequency_cm-1": 278, "symmetry": "Au", "relative_intensity": 7, "raman_active": false, "kinetic_energy": "O 63%, Na 28%"}, {"frequency_cm-1": 280, "symmetry": "Au", "relative_intensity": 2, "raman_active": false, "kinetic_energy": "O 62%, Na 32%"}, {"frequency_cm-1": 287, "symmetry": "Ag", "relative_intensity": null, "raman_active": true, "kinetic_energy": "O 81%", "motion": "bends Te₄O₁₀ groups"}, {"frequency_cm-1": 294, "symmetry": "Ag", "relative_intensity": null, "raman_active": true, "kinetic_energy": "O 65%, Na 24%"}, {"frequency_cm-1": 308, "symmetry": "Ag", "relative_intensity": null, "raman_active": true, "kinetic_energy": "O 65%, Te 23%"}, {"frequency_cm-1": 318, "symmetry": "Ag", "relative_intensity": null, "raman_active": true, "kinetic_energy": "O 87%", "motion": "bends Te₄O₁₀ groups"}, {"frequency_cm-1": 331, "symmetry": "Au", "relative_intensity": 4, "raman_active": false, "kinetic_energy": "O 88%", "motion": "bends Te₄O₁₀ groups"}, {"frequency_cm-1": 341, "symmetry": "Au", "relative_intensity": 4, "raman_active": false, "kinetic_energy": "O 87%", "motion": "bends Te₄O₁₀ groups"}, {"frequency_cm-1": 355, "symmetry": "Ag", "relative_intensity": null, "raman_active": true, "kinetic_energy": "O 84%"}, {"frequency_cm-1": 360, "symmetry": "Au", "relative_intensity": 4, "raman_active": false, "kinetic_energy": "O 94%", "motion": "bends Te₄O₁₀ groups"}, {"frequency_cm-1": 380, "symmetry": "Au", "relative_intensity": 5, "raman_active": false, "kinetic_energy": "O 85%"}, {"frequency_cm-1": 385, "symmetry": "Ag", "relative_intensity": null, "raman_active": true, "kinetic_energy": "O 93%", "motion": "bends Te₄O₁₀ groups"}, {"frequency_cm-1": 399, "symmetry": "Ag", "relative_intensity": null, "raman_active": true, "kinetic_energy": "O 94%", "motion": "bends Te₄O₁₀ groups"}, {"frequency_cm-1": 404, "symmetry": "Au", "relative_intensity": 1, "raman_active": false, "kinetic_energy": "O 91%"}, {"frequency_cm-1": 435, "symmetry": "Au", "relative_intensity": 13, "raman_active": false, "kinetic_energy": "O 90%", "motion": "stretches Te–O"}, {"frequency_cm-1": 507, "symmetry": "Ag", "relative_intensity": null, "raman_active": true, "kinetic_energy": "O 97%", "motion": "stretches Te–O antisymmetrically"}, {"frequency_cm-1": 598, "symmetry": "Au", "relative_intensity": 28, "raman_active": false, "kinetic_energy": "O 90%", "motion": "stretches Te–O"}, {"frequency_cm-1": 652, "symmetry": "Ag", "relative_intensity": null, "raman_active": true, "kinetic_energy": "O 91%", "motion": "stretches Te–O"}, {"frequency_cm-1": 667, "symmetry": "Ag", "relative_intensity": null, "raman_active": true, "kinetic_energy": "O 90%", "motion": "stretches Te–O"}, {"frequency_cm-1": 671, "symmetry": "Au", "relative_intensity": 11, "raman_active": false, "kinetic_energy": "O 63%, H 29%", "motion": "stretches Te–O"}, {"frequency_cm-1": 685, "symmetry": "Au", "relative_intensity": 8, "raman_active": false, "kinetic_energy": "O 55%, H 36%", "motion": "stretches Te–O antisymmetrically"}, {"frequency_cm-1": 687, "symmetry": "Ag", "relative_intensity": null, "raman_active": true, "kinetic_energy": "H 83%, O 16%", "motion": "turns H₂O groups"}, {"frequency_cm-1": 700, "symmetry": "Ag", "relative_intensity": null, "raman_active": true, "kinetic_energy": "O 75%, H 17%", "motion": "stretches Te–O"}, {"frequency_cm-1": 704, "symmetry": "Au", "relative_intensity": 0, "raman_active": false, "kinetic_energy": "O 57%, H 35%", "motion": "stretches Te–O"}, {"frequency_cm-1": 720, "symmetry": "Ag", "relative_intensity": null, "raman_active": true, "kinetic_energy": "O 81%", "motion": "stretches Te–O symmetrically"}, {"frequency_cm-1": 735, "symmetry": "Au", "relative_intensity": 2, "raman_active": false, "kinetic_energy": "O 80%", "motion": "stretches Te–O"}, {"frequency_cm-1": 751, "symmetry": "Au", "relative_intensity": 12, "raman_active": false, "kinetic_energy": "O 66%, H 28%", "motion": "stretches Te–O"}, {"frequency_cm-1": 758, "symmetry": "Ag", "relative_intensity": null, "raman_active": true, "kinetic_energy": "O 58%, H 37%", "motion": "stretches Te–O antisymmetrically"}, {"frequency_cm-1": 763, "symmetry": "Ag", "relative_intensity": null, "raman_active": true, "kinetic_energy": "H 63%, O 34%", "motion": "turns H₂O groups"}, {"frequency_cm-1": 766, "symmetry": "Au", "relative_intensity": 1, "raman_active": false, "kinetic_energy": "H 82%, O 16%", "motion": "turns H₂O groups"}, {"frequency_cm-1": 775, "symmetry": "Au", "relative_intensity": 2, "raman_active": false, "kinetic_energy": "H 78%, O 20%", "motion": "turns H₂O groups"}, {"frequency_cm-1": 775, "symmetry": "Ag", "relative_intensity": null, "raman_active": true, "kinetic_energy": "H 89%", "motion": "turns H₂O groups"}, {"frequency_cm-1": 796, "symmetry": "Au", "relative_intensity": 2, "raman_active": false, "kinetic_energy": "H 96%", "motion": "turns H₂O groups"}, {"frequency_cm-1": 802, "symmetry": "Ag", "relative_intensity": null, "raman_active": true, "kinetic_energy": "H 97%", "motion": "turns H₂O groups"}, {"frequency_cm-1": 839, "symmetry": "Au", "relative_intensity": 8, "raman_active": false, "kinetic_energy": "H 92%", "motion": "turns H₂O groups"}, {"frequency_cm-1": 842, "symmetry": "Ag", "relative_intensity": null, "raman_active": true, "kinetic_energy": "H 92%", "motion": "turns H₂O groups"}, {"frequency_cm-1": 861, "symmetry": "Au", "relative_intensity": 9, "raman_active": false, "kinetic_energy": "H 91%", "motion": "turns H₂O groups"}, {"frequency_cm-1": 863, "symmetry": "Ag", "relative_intensity": null, "raman_active": true, "kinetic_energy": "H 90%", "motion": "turns H₂O groups"}, {"frequency_cm-1": 1642, "symmetry": "Au", "relative_intensity": 5, "raman_active": false, "kinetic_energy": "H 94%", "motion": "bends H₂O groups"}, {"frequency_cm-1": 1647, "symmetry": "Ag", "relative_intensity": null, "raman_active": true, "kinetic_energy": "H 94%", "motion": "bends H₂O groups"}, {"frequency_cm-1": 1725, "symmetry": "Au", "relative_intensity": 0, "raman_active": false, "kinetic_energy": "H 94%", "motion": "bends H₂O groups"}, {"frequency_cm-1": 1727, "symmetry": "Ag", "relative_intensity": null, "raman_active": true, "kinetic_energy": "H 94%", "motion": "bends H₂O groups"}, {"frequency_cm-1": 3239, "symmetry": "Au", "relative_intensity": 40, "raman_active": false, "kinetic_energy": "H 94%", "motion": "stretches O–H"}, {"frequency_cm-1": 3253, "symmetry": "Ag", "relative_intensity": null, "raman_active": true, "kinetic_energy": "H 93%", "motion": "stretches O–H"}, {"frequency_cm-1": 3305, "symmetry": "Au", "relative_intensity": 31, "raman_active": false, "kinetic_energy": "H 94%", "motion": "stretches O–H"}, {"frequency_cm-1": 3323, "symmetry": "Ag", "relative_intensity": null, "raman_active": true, "kinetic_energy": "H 95%", "motion": "stretches O–H"}, {"frequency_cm-1": 3372, "symmetry": "Au", "relative_intensity": 3, "raman_active": false, "kinetic_energy": "H 95%", "motion": "stretches O–H"}, {"frequency_cm-1": 3376, "symmetry": "Ag", "relative_intensity": null, "raman_active": true, "kinetic_energy": "H 95%", "motion": "stretches O–H"}, {"frequency_cm-1": 3387, "symmetry": "Au", "relative_intensity": 100, "raman_active": false, "kinetic_energy": "H 93%", "motion": "stretches O–H"}, {"frequency_cm-1": 3389, "symmetry": "Ag", "relative_intensity": null, "raman_active": true, "kinetic_energy": "H 93%", "motion": "stretches O–H"}]}, "ground_state": {"method": "r²SCAN", "program": "dft", "energy_above_hull_meV_per_atom": 0, "magnetic_order": "none"}, "notes_on_the_results": {"notes": ["The Born charges, as means over directions and each element's atoms, are 1.12 for Na, 0.61 for H, 3.36 for Te and −1.63 for O. A line's dipole needn't follow from the mean Born charges, since their principal values run from 0.20 to 1.41 for H, from 1.59 to 5.75 for Te and from −4.87 to −0.68 for O."]}, "run_times": {"this_property": ["r²SCAN DFPT Γ-point phonons, permittivity and Born charges with their ground state (30 atoms, 24 k-points, further k-points of its own for the field's response): 2.0 min on 16 vCPUs (Intel Xeon)."]}}